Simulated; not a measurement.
{"formula": "Ti2VAuC", "space_group": "P4/mmm", "property": "Bader charges", "method": {"name": "r²SCAN, with Bader's analysis of the density", "program": "our DFT code", "known_error": "In our tests on over 100 crystals, our DFT code's and VASP's mean charges of an element differed by 0.01 e in the median, and by about 0.3 e at most, in perchlorates, where our DFT code's match a calculation with all the electrons."}, "notes": ["A Bader charge is not an oxidation state: in a salt it's usually smaller, and in an alloy it also counts how the atoms share the space.", "Our own script averages the atoms' charges, and gives any maximum of the density on a bond between two like atoms of a non-metal or metalloid to those atoms.", "Electrons between the atoms, as in an electride, count as an atom's unless the density has a maximum there.", "The values leave out spin–orbit coupling.", "The remaining notes are on the crystal's structure and ground state.", "r²SCAN can give a metal moments that are too large, or that the real one lacks, and can choose the wrong order."], "values": {"mean_charges_e": {"Ti": 1.56, "V": 1.15, "Au": -2.09, "C": -2.17}, "mean_basin_volumes_Å3": {"Ti": 9.7, "V": 10.8, "Au": 27.3, "C": 12.4}}, "structure": {"cell": {"a": 4.186, "c": 3.986}, "sites": [["Ti", "2e", 0, 0.5, 0.5], ["V", "1a", 0, 0, 0], ["Au", "1c", 0.5, 0.5, 0], ["C", "1b", 0, 0, 0.5]], "relaxed_in": "r²SCAN", "starting_structure": "a calculated one from the Alexandria database"}, "ground_state": {"method": "r²SCAN", "program": "our DFT code", "energy_above_hull_meV_per_atom": 0, "magnetic_order": "antiferromagnetic"}, "run_times": {"this_property": ["Our DFT code, r²SCAN single point with Bader charges (10 atoms, 700 k-points, spin-polarised): 31 s on 16 vCPUs (AMD EPYC)."]}}